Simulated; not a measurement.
{"formula": "LiVSi2O6", "space_group": "P2_1/c", "property": "effective masses", "method": {"name": "r²SCAN+U without spin–orbit coupling or phonons, as the bare bands' conductivity masses, averaged over each edge's carriers at 300 K", "program": "The DFT code and BoltzTraP2 26.3.1"}, "notes": ["A carrier's mass is the harmonic mean over directions.", "The distance to the next band is the least at one k-point, among the states within 0.1 eV of the edge.", "The moments are held in their order, which a real crystal may have lost at 300 K. Another order, even of nearly the same energy, can halve or double a heavy mass.", "Values are capped at 50 mₑ. A heavier mass is only rough, and the interpolation's noise can make it far too light.", "These masses can depend strongly on the U, and with the same U two codes differed by a quarter in one of our tests. Real carriers in such a crystal may hop as small polarons, which are left out.", "Coordinates of k are in the reciprocal axes of the conventional cell.", "The remaining notes are on the crystal's structure and ground state.", "In our tests on oxides, the gap in r²SCAN with a U missed measured ones by 0.5 eV on average, and was about as often too wide as too narrow.", "r²SCAN+U can choose the wrong magnetic order, or give one to a crystal that really has none."], "caution": "Some of these results are doubtful; see the notes after them.", "values": {"electron_mass_mₑ": 48, "electron_masses_by_direction_mₑ": {"along b": 33, "at 7° from [101]": 40, "at 25° from [10−1]": "over 50"}, "electron_density_of_states_mass_mₑ": 19, "effective_density_of_conduction_states_at_300_K_per_cm3": 2.1e+21, "conduction_bottom_at": "Γ", "distance_to_the_next_conduction_band_of_its_spin_eV": 0.0, "hole_mass_mₑ": 20, "hole_masses_by_direction_mₑ": {"along c": 7.5, "along b": "over 50", "normal to the bc plane": "over 50"}, "hole_density_of_states_mass_mₑ": 18, "effective_density_of_valence_states_at_300_K_per_cm3": 1.9e+21, "valence_top_at": "zone-boundary point k = (0.5, 0, 0)", "distance_to_the_next_valence_band_of_its_spin_eV": 0.0}, "structure": {"cell": {"a": 9.31, "b": 8.609, "c": 5.281, "beta": 103.14}, "sites": [["Li", "4e", 0.2489, 0.0085, 0.0153], ["V", "4e", 0.2503, 0.6556, 0.018], ["Si", "4e", 0.0491, 0.16, 0.2652], ["Si", "4e", 0.4505, 0.1602, 0.7058], ["O", "4e", 0.1089, 0.2308, 0.0204], ["O", "4e", 0.1202, 0.5095, 0.8058], ["O", "4e", 0.1309, 0.6649, 0.3053], ["O", "4e", 0.369, 0.6632, 0.7268], ["O", "4e", 0.3736, 0.5037, 0.2341], ["O", "4e", 0.3954, 0.2215, 0.4068]], "relaxed_in": "r²SCAN+U (U = 1 eV on V)", "starting_structure": "a measured one from the Crystallography Open Database"}, "ground_state": {"method": "r²SCAN+U", "program": "dft", "energy_above_hull_meV_per_atom": 0, "magnetic_order": "antiferromagnetic"}, "notes_on_the_results": {"notes": ["Electrons, whose edge lies at Γ: 33.0 mₑ along b, 40.3 at 7° from [101] and 140 at 25° from [10−1], with a harmonic mean of 48.1. Their density-of-states mass, with all bands and valleys, is 18.9 mₑ. At the edge's own wavevector, the next band of its spin lies 0.08 eV higher. Among the states within 0.1 eV of the edge, that vertical distance falls to zero.", "Holes, whose edge lies at the zone-boundary point k = (0.5, 0, 0): 7.54 mₑ along c, 82 along b and 190 normal to the bc plane, with a harmonic mean of 20.0. Their density-of-states mass, with all bands and valleys, is 18.0 mₑ. At the edge's own wavevector, the next band of its spin lies 0.03 eV lower. Among the states within 0.1 eV of the edge, that vertical distance falls to zero.", "HSE06 puts the valence top near k = (0.5, 0.25, 0), so the holes' masses may differ from these.", "The gap of these bands, 1.81 eV, is well under HSE06's, 3.40, but HSE06 can overstate the gaps of such compounds, so either may be the nearer."], "on_the_method": {"known_error": "We have no test on magnets or on bands as narrow as its electrons' and holes', whose masses depend strongly on the functional and the U, and whose real carriers often hop as small polarons."}}, "run_times": {"this_property": ["r²SCAN+U single point with band energies, 5 runs (40 atoms, 112 k-points, spin-polarised): from 52 s (bands at 2 k-points) to 5.0 min (bands at 320 k-points) on 16 vCPUs (AMD EPYC), summing to 14 min.", "BoltzTraP2, band interpolation and Boltzmann transport (40 atoms, 12 bands, 116 irreducible k-points): 4 s on 4 vCPUs (Intel Xeon).", "Together these used 3.8 vCPU-hours."]}}